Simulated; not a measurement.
{"formula": "Cd3BeS4", "space_group": "P-43m", "property": "point defect", "of": {"defect": "Al on Be's site"}, "method": {"name": "r²SCAN supercell at one k-point, searched from several starting structures in PBEsol, corrected for its size, and set against HSE06's band edges", "program": "VASP 6.6.1, with our DFT code for the band edges and the permittivity, and pydefect 0.10.1 for the correction"}, "notes": ["The remaining notes are on the crystal's structure and ground state.", "The gap in r²SCAN is typically 20 to 30% too narrow, by our tests."], "caution": "Some of these results are doubtful; see the notes after them.", "structure": {"cell": {"a": 5.616}, "sites": [["Cd", "3c", 0, 0.5, 0.5], ["Be", "1a", 0, 0, 0], ["S", "4e", 0.2216, 0.2216, 0.2216]], "relaxed_in": "r²SCAN", "starting_structure": "a calculated one from the Alexandria database"}, "values": {"host_band_gap_eV": 2.76, "stable_charges": [1, 0], "transition_levels": [{"charges": "+1/0", "above_valence_band_eV": 2.72, "below_conduction_band_eV": 0.04, "kind": "shallow donor"}], "formation_energy_with_fermi_level_at_valence_band_top_eV": {"+1": -2.3, "0": 0.42, "-1": 3.97}, "formation_energy_with_fermi_level_in_mid_gap_eV": -0.93, "growth_for_these_energies": {"favours_the_defect": "most", "chemical_potentials_from_elements_at_0_K_eV": {"Al": -0.82, "Be": -0.82}, "in_equilibrium_with": ["the phases into which the crystal would decompose, in its place", "elemental Cd", "solid BeS from the Materials Project", "solid CdS from the Materials Project", "solid CdAl₂S₄ from the Materials Project"]}}, "ground_state": {"method": "r²SCAN", "program": "our DFT code", "energy_above_hull_meV_per_atom": 51, "magnetic_order": "none"}, "notes_on_the_results": {"notes": ["Charges from +1 to −3 were calculated, in a supercell of 48 atoms whose images lie 9.7 Å apart. There, at one mean-value k-point, away from Γ, VASP relaxed 17 defect structures with PBEsol, and then, with r²SCAN, the best at each charge that the defect held. A relaxation stops, often at its first step in the second functional, once it is predicted to gain under 4 meV more in the first or 8 meV in the second, and that gain is counted. One that runs out of steps may have up to 50 meV left. The size correction (after Kumagai and Oba) uses a static permittivity of 9.0.", "Aligned by the mean electrostatic potential, HSE06's valence-band top lies 0.42 eV below r²SCAN's, and its conduction-band bottom 0.16 eV above r²SCAN's, whose gap is 2.18 eV with the supercell's settings. Unless it is said below, a deep level stays put while those edges move, so its depth changes by that edge's shift.", "The level (+1/0) is shallow: no deeper state of its electron was found by a search that began in PBEsol, and a hydrogen-like model with a calculated band mass of 0.21 free-electron masses binds it by roughly 0.036 eV. No negative state was found to be stable in the gap (though the crossing (+1/−1) lies only 0.38 eV inside the conduction band).", "At a charge of +1, it has 4 S at 2.28 Å, where Be had 4 S at 2.16 Å.", "At a charge of −1 it or the atoms near it can rearrange, but the best such structure that was found misses being stable by 0.80 eV where it comes nearest: it has 4 S at 2.27 Å, where Be had 4 S at 2.16 Å.", "These energies put the crystal 51 meV per atom above its competing phases of other formulas, so it is taken as level with them, which narrows the chemical potentials' range or fixes them.", "At a charge of −2 and −3 at least one starting structure didn't settle, or rearranged the whole cell, and is left out.", "With the Fermi level at the valence-band top, the formation energy is 7.86 eV at a charge of −2 and 11.09 eV at −3. By these runs those charges are never stable, and in a larger cell the defect may not keep them.", "With the Fermi level less than 2.30 eV above the valence-band top its energy is below zero, so it would form until it had pushed the Fermi level back. No growth is in equilibrium with so unstable a crystal. Its own atoms' chemical potentials are on average 0.05 eV higher than those that are used, and one element's may be many times that, which would shift the formation energies, but not the levels.", "Only the nearest neighbours are listed, so longer bonds may be left out. HSE06 often makes so wide a gap too narrow, by a few tenths of an eV or, in the widest, by over 2 eV, so levels may lie further from one edge or both than is given, and one just inside the true gap may be missed. The edges' error also passes into the formation energies of charged states, and of those with a shallow or localised carrier."], "on_the_method": {"known_error": "Twenty donors' levels were 0.15 eV from measured ones on average, but the seven deeper than 0.1 eV were 0.4 off and the worst 1.4; formation energies were 0.5 eV off for Schottky and Frenkel pairs, nearly all in halides, and a like calculation of neutral oxygen vacancies was 0.8 eV off."}}, "run_times": {"this_property": ["Our DFT code, r²SCAN single point (8 atoms, 54 k-points): 6 s on 4 vCPUs (AMD EPYC).", "Our DFT code, HSE06 single point with band energies (8 atoms, 54 k-points, bands at 2 k-points): 23 s on 16 vCPUs (AMD EPYC).", "Our DFT code, r²SCAN single point with band energies (8 atoms, 5×5×5 k-mesh, bands at 4 k-points): 6 s on 4 vCPUs (AMD EPYC).", "Our DFT code, r²SCAN DFPT Γ-point phonons, permittivity and Born charges with their ground state (8 atoms, 5×5×5 k-mesh, further k-points of its own for the field's response): 24 s on 16 vCPUs (AMD EPYC).", "pydefect, finite-size charge corrections, 18 runs: 2 to 3 s each on 4 vCPUs (AMD EPYC), summing to 40 s.", "Its runs, timed or not, include those on the perfect crystal, and any on an element, but not those behind its hull of competing phases."]}}